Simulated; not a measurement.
{"formula": "CsLi2Cu2Br6", "space_group": "C2/m", "property": "Bader charges", "method": {"name": "r²SCAN+U+rVV10 (U = 3 eV on Cu), with Bader's analysis of the density", "program": "our DFT code", "known_error": "In our tests on over 100 crystals, our DFT code's and VASP's mean charges of an element differed by 0.01 e in the median, and by about 0.3 e at most, in perchlorates, where our DFT code's match a calculation with all the electrons."}, "notes": ["Sites are numbered by element in the order of the structure's list, and are given only where an element's atoms differ by 0.05 e or more.", "A Bader charge is not an oxidation state: in a salt it's usually smaller, and in an alloy it also counts how the atoms share the space.", "Our own script averages the atoms' charges, and gives any maximum of the density on a bond between two like atoms of a non-metal or metalloid to those atoms.", "Electrons between the atoms, as in an electride, count as an atom's unless the density has a maximum there.", "The remaining notes are on the crystal's structure and ground state.", "r²SCAN+U+rVV10 can choose the wrong magnetic order, or give one to a crystal that really has none."], "caution": "The crystal's structure or ground state is in some doubt; see the notes after the results.", "structure": {"cell": {"a": 13.235, "b": 5.241, "c": 8.169, "beta": 93.88}, "sites": [["Cs", "2a", 0, 0, 0], ["Li", "4i", 0.3678, 0, 0.5522], ["Cu", "4i", 0.2666, 0, 0.1694], ["Br", "4i", 0.1639, 0, 0.4011], ["Br", "4i", 0.2616, 0, 0.8691], ["Br", "4i", 0.4479, 0, 0.2782]], "relaxed_in": "r²SCAN+U+rVV10 (U = 3 eV on Cu)", "starting_structure": "a calculated one from the Alexandria database"}, "values": {"mean_charges_e": {"Cs": 0.84, "Li": 0.91, "Cu": 0.65, "Br": -0.66}, "charges_of_unlike_sites_e": {"Br1": -0.69, "Br2": -0.52, "Br3": -0.77}, "mean_basin_volumes_Å3": {"Cs": 35.7, "Li": 3.9, "Cu": 13.3, "Br": 35.4}}, "ground_state": {"method": "r²SCAN+U+rVV10", "program": "our DFT code", "energy_above_hull_meV_per_atom": 33, "magnetic_order": "antiferromagnetic", "kind_of_order_is_decided_in_this_method": false}, "notes_on_the_results": {"notes": ["The remaining notes are on the crystal's structure and ground state.", "The crystal's relaxation began in space group P-1 with 11 atoms in the primitive cell, and ended within 0.03 Å of the higher symmetry of space group C2/m.", "The magnetic order is undecided, since the lowest states are too close to rank with confidence.", "The ground state's Fermi level lies about 0.5 eV below a gap of about 3.4 eV, with 2 holes between them for every 22 atoms.", "The crystal comes out as a metal with its U, which suits insulators: a U favours moments, and an order of charges or orbitals that would open a gap can be missed."]}, "run_times": {"this_property": ["Our DFT code, r²SCAN+U+rVV10 single point with Bader charges (22 atoms, 200 k-points, spin-polarised): 4.7 min on 16 vCPUs (Intel Xeon)."]}}